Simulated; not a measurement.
{"formula": "Na3AuO", "space_group": "Pm-3m", "property": "refractive index and optical absorption", "method": {"name": "r²SCAN by independent particles, moved to HSE06's gap, without excitons, local fields, phonons or spin–orbit coupling", "program": "dft", "known_error": "In our tests on 54 crystals with direct gaps over 1.2 eV, it missed the refractive index measured below the gap by 3% on average, while Abbe numbers were about a quarter too high, and absorption near the edge was often only half the measured."}, "notes": ["The onsets share the error of HSE06's gap. In our tests on 150 semiconductors to which it gave 1 to 4 eV, HSE06 missed the measured gap by 0.3 eV on average, and was up to about 1 eV too narrow in ionic ones.", "The remaining notes are on the crystal's structure and ground state.", "In our tests on compounds of Rh, Ir, Pd, Pt or Au with oxygen or a halogen, the gap in r²SCAN was typically 30 to 50% narrower than HSE06's, which may itself be too wide."], "caution": "Some of these results are doubtful; see the notes after them.", "structure": {"cell": {"a": 4.54}, "sites": [["Na", "3c", 0, 0.5, 0.5], ["Au", "1a", 0, 0, 0], ["O", "1b", 0.5, 0.5, 0.5]], "relaxed_in": "r²SCAN", "starting_structure": "a calculated one from the Alexandria database"}, "values": {"refractive_index_at_long_wavelengths": 2.38, "electronic_permittivity": 5.64, "refractive_index_at_589_nm": 2.93, "abbe_number": null, "onset_of_direct_absorption_at_1_per_μm_eV": 1.82, "onset_above_band_gap_eV": 0.01, "onset_of_direct_absorption_at_10_per_μm_eV": 2.2, "direct_absorption_at_589_nm_per_μm": 6.1, "efficiency_of_an_ideal_solar_cell_0.5_μm_thick_by_direct_absorption_percent": 26.4}, "ground_state": {"method": "r²SCAN", "program": "dft", "energy_above_hull_meV_per_atom": 37, "magnetic_order": "none"}, "notes_on_the_results": {"notes": ["Every transition is moved up by 0.45 eV, which makes the least direct gap 1.81 eV, as in HSE06. That is also its band gap.", "The transition across r²SCAN's least direct gap, at X, is allowed: its Kane energy 2|p|²/m is 1.47 eV, as a mean over polarisations.", "Up to 9 eV, the mean ε₂, smoothed by 0.1 eV, has peaks of 8.1 at 4.2 eV, 8.3 at 4.8 eV and 1.5 at 8.5 eV.", "Light of 589 nm lies above the direct gap, so the index there is the real part of a complex one, which we haven't tested and which can change fast with the wavelength. The index doesn't rise from 656 nm to 486, where it is 2.87 and 2.79, so it has no Abbe number.", "Sunlight (AM1.5G) offers 19.4 mA/cm² above the band gap of 1.81 eV, of which a film 500 nm thick on a mirror, with no reflection at its front, absorbs 19.0. With only the radiative loss of a perfect absorber with that gap, a film's efficiency would be 26.4%.", "Spin–orbit coupling, which is left out, narrows the least direct gap by 0.05 eV, and may move the onsets by as much."]}, "run_times": {"this_property": ["HSE06 single point (5 atoms, 256 k-points): 11 s on 16 vCPUs (Intel Xeon).", "r²SCAN single point with independent-particle optics (5 atoms, 256 k-points, 46 bands, k·p interpolation between the k-points): 20 s on 4 vCPUs (Intel Xeon).", "r²SCAN single point with independent-particle optics (5 atoms, 256 k-points, 1 k-point for the optics, 8 empty bands): 7 s on 4 vCPUs (Intel Xeon).", "Together these used 4.7 vCPU-minutes."]}}